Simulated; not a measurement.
{"formula": "NaFeF3", "space_group": "Pnma", "property": "electric field gradients and quadrupole couplings", "method": {"name": "r²SCAN+U (U = 2.5 eV on Fe)", "program": "dft", "known_error": "In our tests on 74 crystals, none a known magnet or with a U, 83 quadrupole couplings lay typically 10% from the measured ones, but small ones can be far off, and in four salts with nearly degenerate d orbitals Fe's Mössbauer splittings were mostly 1.6 to 3 times too large."}, "notes": ["The gradients are for atoms at rest. Vzz is the tensor's principal value of largest size. A coupling is the size of eQVzz/h, for the isotope's tabulated quadrupole moment Q (Stone, IAEA, INDC(NDS)-0833, 2021). A site's number counts its element's sites in the structure's order.", "The gradients are those of the magnetic state, whose order, uneven filling of the orbitals or slight distortion can give a site a gradient or an asymmetry that the structure's symmetry forbids. Where it makes a site's atoms differ, the largest is given. An NQR line leaves out the hyperfine field of that order, which would split it.", "The remaining notes are on the crystal's structure and ground state.", "In our tests on five chlorides and bromides, the gap in r²SCAN with a U was up to 1.5 eV too narrow. We have tested no fluoride, whose gap may be several eV too narrow.", "r²SCAN+U can choose the wrong magnetic order, or give one to a crystal that really has none."], "caution": "Some of these results are doubtful; see the notes after them.", "values": {"sites": {"Na": {"Vzz_1e21_V_per_m2": -0.81, "asymmetry": 0.93, "Vzz_axis": "at 75° to its shortest bond (to F)", "isotope": "23Na", "quadrupole_coupling_size_MHz": 2.03, "highest_NQR_line_MHz": 1.15}, "Fe": {"Vzz_1e21_V_per_m2": 17.8, "asymmetry": 0.1}, "F1": {"Vzz_1e21_V_per_m2": 6.26, "asymmetry": 0.28}, "F2": {"Vzz_1e21_V_per_m2": 6.43, "asymmetry": 0.23}}}, "structure": {"cell": {"a": 5.639, "b": 7.923, "c": 5.427}, "sites": [["Na", "4c", 0.0581, 0.25, 0.4831], ["Fe", "4a", 0, 0, 0], ["F", "4c", 0.4443, 0.25, 0.6193], ["F", "8d", 0.2069, 0.5636, 0.6868]], "relaxed_in": "r²SCAN+U (U = 2.5 eV on Fe)", "starting_structure": "a calculated one from the Materials Project"}, "ground_state": {"method": "r²SCAN+U", "program": "dft", "energy_above_hull_meV_per_atom": 0, "magnetic_order": "antiferromagnetic"}, "notes_on_the_results": {"notes": ["Where the asymmetry is near 1, Vzz's sign and axis say little.", "The remaining notes are on the crystal's structure and ground state.", "The electrons with a U may settle in several states, and this is the lowest that a search found in this cell."]}, "run_times": {"this_property": ["r²SCAN+U single point with electric field gradients (20 atoms, 150 k-points, spin-polarised): 31 s on 16 vCPUs (AMD EPYC)."]}}